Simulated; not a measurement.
{"formula": "LiGaO2", "space_group": "Pna2_1", "property": "an insulator's quasiparticle gap, as photoemission measures it", "method": {"name": "G₀W₀, starting from the crystal as relaxed in r²SCAN", "program": "dft", "settings": {"start": "HSE06"}, "as_run": ["G₀W₀ from HSE06, by the DFT code, on the structure that r²SCAN relaxed in the DFT code, with the screening's full dependence on frequency and without spin–orbit coupling or phonons."], "by_quantity": ["band gap, least direct gap: G₀W₀ from HSE06"], "in_general": "One step of many-body perturbation theory corrects a starting functional's band edges for screened exchange and correlation. Excitons, phonons and spin–orbit coupling, which usually lower absorption edges, are left out. Started from r²SCAN it averaged 0.1 eV above 24 simple solids' measured gaps, and started from HSE06 0.3, scattering by 0.2. From r²SCAN, shallow filled d levels left gaps too narrow, by 1.4 eV in CuCl and 0.5 in ZnO, probably partly because our basis is incomplete. The DFT code calculates the quasiparticle levels. Our own scripts extrapolate them in plane waves and k-points, interpolate the corrections onto the crystal's denser bands, and for heavy atoms may estimate spin–orbit coupling from its effect in r²SCAN."}, "notes": ["G₀W₀ from HSE06, by the DFT code, on the structure that r²SCAN relaxed in the DFT code, with the screening's full dependence on frequency and without spin–orbit coupling or phonons."], "values": {"band_gap_by_G₀W₀_from_HSE06_in_eV": 6.69, "least_direct_gap_by_G₀W₀_from_HSE06_in_eV": 6.69, "excess_of_the_least_direct_gap_over_the_band_gap_by_G₀W₀_from_HSE06_in_eV": 0}, "structure": {"cell": {"a": 5.394, "b": 6.35, "c": 5.007}, "sites": [["Li", "4a", 0.0821, 0.1243, 0], ["Ga", "4a", 0.0828, 0.6261, -0.0042], ["O", "4a", 0.07, 0.6133, 0.6258], ["O", "4a", 0.0911, 0.1374, 0.6053]], "relaxed_in": "r²SCAN", "starting_structure": "a measured one from the Crystallography Open Database"}, "notes_on_the_results": {"notes": ["Band gap by G₀W₀: 6.69 eV, direct, at Γ.", "In HSE06, G₀W₀'s two edge states lie 5.09 eV apart. With bare exact exchange in place of HSE06's exchange and correlation they would lie 13.4 eV apart, so screening takes back 6.7 eV. The quasiparticles' weights Z are 0.81 at the top and 0.86 at the bottom.", "Convergence: 32 k-points, with the screening and the empty bands cut off at 100 eV, give an unconverged 6.25 eV. Extrapolating the mesh, from 16 and 32 points, changes that by −0.02 eV. Extrapolating the basis, by runs with harder PAW files and cutoffs of up to 260 eV on a coarser mesh, from r²SCAN, and by a remainder that is fitted to higher cutoffs in small cells, changes it by +0.46 eV. The numerical error is about ±0.09 eV, mostly from the basis.", "Spin–orbit coupling changes r²SCAN's gap by under 0.02 eV."], "on_the_method": {"caveats": ["The numerical error is about ±0.09 eV, mostly from the basis."], "uncertainty_of_the_calculation": {"band gap": "0.09 eV"}}}, "run_times": {"this_calculation": ["G₀W₀@HSE06 quasiparticle energies with their ground state (16 atoms, 16 k-points, 445 bands, 100 eV screening cutoff): 14 min on 4 vCPUs (AMD EPYC).", "G₀W₀@HSE06 quasiparticle energies with their ground state (16 atoms, 32 k-points, 445 bands, 100 eV screening cutoff): 5.0 min on 16 vCPUs (AMD EPYC).", "G₀W₀@r²SCAN quasiparticle energies with their ground state, 3 runs (16 atoms, 4 k-points): from 28 s (445 bands, 100 eV screening cutoff) to 6.8 min (897 bands, 165 eV screening cutoff) on 4 vCPUs (AMD EPYC), summing to 9.7 min.", "G₀W₀@r²SCAN quasiparticle energies with their ground state (16 atoms, 4 k-points, 1,705 bands, 260 eV screening cutoff): 3.9 min on 16 vCPUs (AMD EPYC).", "r²SCAN single point with band energies, 2 runs (16 atoms, 54 k-points): 6 s (bands at 7 k-points) and 9 s (bands at 1 k-point) on 4 vCPUs.", "r²SCAN+SOC single point with band energies (16 atoms, 54 k-points, with a search for the band edges over many further k-points): 62 s on 16 vCPUs (AMD EPYC).", "Together these used 4.2 vCPU-hours."]}}